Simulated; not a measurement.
{"formula": "Ba2ZnBi2", "space_group": "Cmc2_1", "property": "band gap", "method": {"name": "HSE06, without phonons or spin–orbit coupling, but for the values that name the coupling", "program": "dft", "known_error": "In our tests on 27 semiconductors to which it gave under 1 eV, HSE06 missed the measured gap by 0.2 eV on average."}, "notes": ["The change that spin–orbit coupling makes to the gap is from HSE06 made self-consistent with it.", "In our tests on 16 gaps under 4 eV, HSE06 with the coupling was 0.2 eV narrower than measured on average, and it can be 1 eV narrower in an ionic crystal."], "caution": "Some of these results are doubtful; see the notes after them.", "values": {"band_gap_eV": 0.29, "gap_type": "direct", "valence_top_at": "Γ", "conduction_bottom_at": "Γ", "least_direct_gap_eV": 0.29, "band_gap_with_spin_orbit_eV": 0.0}, "structure": {"cell": {"a": 4.893, "b": 18.263, "c": 8.443}, "sites": [["Ba", "4a", 0, 0.0291, 0], ["Ba", "4a", 0, 0.2103, 0.3168], ["Zn", "4a", 0, 0.4143, 0.1463], ["Bi", "4a", 0, 0.1619, 0.7154], ["Bi", "4a", 0, 0.4344, 0.7917]], "relaxed_in": "r²SCAN+rVV10", "starting_structure": "a calculated one from the Open Quantum Materials Database"}, "ground_state": {"method": "r²SCAN+rVV10", "program": "dft", "energy_above_hull_meV_per_atom": 55, "band_gap_eV": 0.14, "band_gap_with_spin_orbit_eV": 0.0, "magnetic_order": "none"}, "notes_on_the_results": {"notes": ["With the coupling, any gap is under 0.05 eV.", "The remaining notes are on the crystal's structure and ground state.", "The crystal lies 55 meV per atom above another structure of this formula, a measured one (COD 4315627) in space group Ibam."]}, "run_times": {"this_property": ["HSE06 single point with band energies, 10 runs (10 atoms): from 15 s (12 k-points, bands at 2 k-points) to 50 s (48 k-points, bands at 4 k-points) on 16 vCPUs (AMD EPYC), summing to 4.9 min.", "HSE06+SOC single point with band energies (10 atoms, 36 k-points, bands at 2 k-points): 3.0 min on 32 vCPUs (AMD EPYC).", "Together these used 2.9 vCPU-hours."]}}